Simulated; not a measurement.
{"formula": "CaMnIn5", "space_group": "P4/mmm", "property": "Bader charges", "method": {"name": "r²SCAN, with Bader's analysis of the density", "program": "our DFT code", "known_error": "In our tests on over 100 crystals, our DFT code's and VASP's mean charges of an element differed by 0.01 e in the median, and by about 0.3 e at most, in perchlorates, where our DFT code's match a calculation with all the electrons."}, "notes": ["Sites are numbered by element in the order of the structure's list, and are given only where an element's atoms differ by 0.05 e or more.", "A Bader charge is not an oxidation state: in a salt it's usually smaller, and in an alloy it also counts how the atoms share the space.", "Our own script averages the atoms' charges, and gives any maximum of the density on a bond between two like atoms of a non-metal or metalloid to those atoms.", "Electrons between the atoms, as in an electride, count as an atom's unless the density has a maximum there.", "The remaining notes are on the crystal's structure and ground state.", "r²SCAN can give a metal moments that are too large, or that the real one lacks, and can choose the wrong order."], "caution": "The crystal's structure or ground state is in some doubt; see the notes after the results.", "structure": {"cell": {"a": 4.738, "c": 7.594}, "sites": [["Ca", "1a", 0, 0, 0], ["Mn", "1b", 0, 0, 0.5], ["In", "1c", 0.5, 0.5, 0], ["In", "4i", 0, 0.5, 0.2969]], "relaxed_in": "r²SCAN", "starting_structure": "a calculated one from the Alexandria database"}, "values": {"mean_charges_e": {"Ca": 1.3, "Mn": 0.24, "In": -0.31}, "charges_of_unlike_sites_e": {"In1": -0.41, "In2": -0.28}, "mean_basin_volumes_Å3": {"Ca": 14.3, "Mn": 16.2, "In": 28.0}}, "ground_state": {"method": "r²SCAN", "program": "our DFT code", "energy_above_hull_meV_per_atom": 16, "magnetic_order": "ferromagnetic", "kind_of_order_is_decided_in_this_method": false}, "notes_on_the_results": {"notes": ["The remaining notes are on the crystal's structure and ground state.", "The magnetic order is undecided, since the lowest states are too close to rank with confidence."]}, "run_times": {"this_property": ["Our DFT code, r²SCAN single point with Bader charges (7 atoms, 512 k-points, spin-polarised): 58 s on 4 vCPUs (AMD EPYC)."]}}